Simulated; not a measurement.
{"formula": "CaTa2O(P4O13)(P2O7)", "space_group": "C2/m", "property": "point defect", "of": {"defect": "W on Ta's site", "site": ["Ta", "4i", 0.2867, 0, 0.3209]}, "method": {"name": "r²SCAN supercell at one k-point, searched from several starting structures in PBEsol, corrected for its size, and set against HSE06's band edges", "program": "VASP 6.6.1, with our DFT code for the band edges and the permittivity, and pydefect 0.10.1 for the correction"}, "notes": ["Charges from +1 to −1 were calculated, in a supercell of 120 atoms whose images lie 10.6 Å apart. There, at one mean-value k-point, away from Γ, VASP relaxed eleven defect structures with PBEsol, and then, with r²SCAN, the best at each charge that the defect held. A relaxation stops, often at its first step in the second functional, once it is predicted to gain under 4 meV more in the first or 8 meV in the second, and that gain is counted. One that runs out of steps may have up to 50 meV left. The size correction (after Kumagai and Oba) uses a static permittivity of 6.7 to 7.9 by axis. Of two sites it is on the one that is lowest at a charge of +1, by 1.21 eV in PBEsol. Its other charges were started only there, and on another site its levels may differ.", "The band edges are HSE06's, by our DFT code, 4.8 eV apart. Aligned by the mean electrostatic potential, HSE06's valence-band top lies 0.81 eV below r²SCAN's, and its conduction-band bottom 0.31 eV above r²SCAN's, whose gap is 3.70 eV with the supercell's settings. These values leave out spin–orbit coupling, which narrows the ground state's gap by 0.04 eV. Unless it is said below, a deep level stays put while those edges move, so its depth changes by that edge's shift.", "Where W has a partly filled d or f shell, its levels are less sure, since r²SCAN misplaces such a shell.", "Only the nearest neighbours are listed, so longer bonds may be left out.", "The remaining notes are on the crystal's structure and ground state.", "In a wide-gap oxide of Ti, V, Nb, Ta, Mo or W, the gap in r²SCAN is typically 0 to 15% below the measured edge of absorption, by our tests."], "caution": "Some of these results are doubtful; see the notes after them.", "values": {"stable_charges": null, "transition_levels": null}, "structure": {"cell": {"a": 13.312, "b": 10.642, "c": 12.413, "beta": 96.08}, "sites": [["Ca", "4i", 0.2248, 0, 0.6334], ["Ta", "4g", 0, 0.2444, 0], ["Ta", "4i", 0.2867, 0, 0.3209], ["P", "4i", 0.1403, 0, 0.9088], ["P", "4i", 0.3434, 0, 0.043], ["P", "8j", 0.0597, 0.2644, 0.6027], ["P", "8j", 0.1108, 0.2399, 0.267], ["O", "4h", 0, 0.3321, 0.5], ["O", "4i", 0.1265, 0, 0.7896], ["O", "4i", 0.2595, 0, 0.9428], ["O", "4i", 0.2779, 0, 0.4601], ["O", "4i", 0.2974, 0, 0.1463], ["O", "8j", 0.0245, 0.1956, 0.3385], ["O", "8j", 0.0573, 0.2386, 0.1497], ["O", "8j", 0.0943, 0.3815, 0.9722], ["O", "8j", 0.0988, 0.1161, 0.9647], ["O", "8j", 0.1014, 0.3701, 0.6764], ["O", "8j", 0.1306, 0.1702, 0.5689], ["O", "8j", 0.1518, 0.364, 0.2991], ["O", "8j", 0.185, 0.1312, 0.2774]], "relaxed_in": "r²SCAN", "starting_structure": "a guess, made by putting other elements into another crystal's structure, and relaxing or resizing it with learned potentials"}, "ground_state": {"method": "r²SCAN", "program": "our DFT code", "energy_above_hull_meV_per_atom": 0, "magnetic_order": "none"}, "notes_on_the_results": {"notes": ["The defect's levels aren't settled, since at a charge of −1 a run didn't finish or didn't settle.", "The study goes on without counting those runs of the defect, so none of the numbers below is settled. That leaves no calculated state at a charge of −1, though one there may be stable. It may lie far lower, so any formation energy below may be far too high, and any charge beyond those that were calculated is a guess. As the Fermi level rises through the gap, the defect's charge goes from +1 to 0. (+1/0) lies 3.28 eV above the valence-band top and 1.54 eV below the conduction-band bottom. A missing state could only deepen the donor level.", "At a charge of +1, it has 5 O at 1.70 to 1.96 Å, where Ta had 5 O at 1.74 to 2.03 Å. At a charge of 0, with one unpaired electron and 83% of the atoms' spin on one W, it has 5 O at 1.71 to 2.03 Å, where Ta had 5 O at 1.74 to 2.03 Å.", "Formation energy, not settled: −0.75 eV with the Fermi level in mid-gap (−3.16 eV at the valence-band top and 0.12 eV at the conduction-band bottom), under the conditions of growth that favour the defect most, with chemical potentials, counted from the elements at 0 K, of −1.07 eV for W and −4.63 eV for Ta, in equilibrium with solid CaP₄O₁₁ from the Materials Project and solid WPO₅ from the Materials Project. Where the energy is below zero, the defect would form until it had moved the Fermi level.", "At a charge of 0 the defect can capture a hole from the valence-band top, which frees 3.28 eV. Its luminescence isn't settled, since its levels aren't, so these numbers are only for information. The atoms then move, by 1.5 amu^½ Å in mass-weighted distance, and give 1.03 eV to phonons, so the emission peaks at 2.25 eV. Of that relaxation, 0.38 eV is the correction for the cell's size, mostly for the ions' polarisation beyond it. The motion and its forces are only those within the cell. By the forces that set off that motion, the phonons' mean energy is 117 meV, and so the Huang–Rhys factor is 8.9. That makes the band 0.82 eV wide at half its height in the cold, and 0.83 eV at 300 K. The two states' parabolas cross 1.2 eV up, which is the classical barrier to capture without light. Any error in HSE06's gap passes into these energies."], "on_the_method": {"known_error": "Twenty donors' levels were 0.15 eV from measured ones on average, but the seven deeper than 0.1 eV were 0.4 off and the worst 1.4; formation energies were 0.5 eV off for Schottky and Frenkel pairs, nearly all in halides, and a like calculation of neutral oxygen vacancies was 0.8 eV off."}}, "run_times": {"this_property": ["Our DFT code, r²SCAN single point (60 atoms, 16 k-points): 8 s on 16 vCPUs (AMD EPYC).", "Our DFT code, HSE06 single point with band energies (60 atoms, 9 k-points, bands at 1 k-point): 4.2 min on 32 vCPUs (Intel Xeon).", "Our DFT code, r²SCAN single point with band energies (60 atoms, 30 k-points, bands at 4 k-points): 17 s on 16 vCPUs (AMD EPYC).", "Our DFT code, r²SCAN DFPT Γ-point phonons, permittivity and Born charges with their ground state (60 atoms, 16 k-points, further k-points of its own for the field's response): 7.6 min on 16 vCPUs (Intel Xeon).", "pydefect, finite-size charge corrections, 12 runs: 2 to 3 s each on 4 vCPUs (AMD EPYC), summing to 31 s.", "Its runs, timed or not, include those on the perfect crystal, and any on an element, but not those behind its hull of competing phases."]}}